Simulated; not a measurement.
{"material": "amorphous SiO₂/largely crystalline HfO₂ with an oxide layer of 50% Po and 50% Y, at 3.6×10¹⁴ cations/cm²", "family": "thinner and thicker dipole layers between amorphous silica and largely crystalline hafnia", "design": {"dopant": "Y", "codopant": "Po", "share": 50, "cations": 4}, "added_cations_1e14_per_cm2": {"Po": 1.81, "Y": 1.81}, "method": "Learned potentials made this structure. NEP89 quenched the two films, and PET-MAD relaxed them, and then, with every mass set to 25 u, melted the middle of the stack at 5000 K, held it at 3200 K for 4.5 ps, cooled it to 1400 K in 9 ps and then to 100 K, and relaxed it. r²SCAN at 500 eV (PAW, Γ point, dipole correction) then relaxed it for up to 12 steps, towards 0.12 eV/Å. Atoms tagged 0 stayed where the potentials put them, and those tagged 2 moved as one body. The undoped stacks' and crystalline oxides' values were calculated beforehand in the DFT code, with the same PAW files. A threshold shift is the vacuum step of a blank, which is the same stack with a layer of HfO₂, less this stack's. The blank's layer has as many cations as this one. What HSE06 adds to the blank is taken from a blank with eight. No cell was tested for whether bonds still join the silica to the hafnia.", "check_against_measurements": "At this dose the method failed its check. With La, Al and Y, mean shifts from the blank were 0.165 V off, where predicting no shift gives 0.166, though the three came out in the measured order. From the stack with no layer, which wasn't the check's zero, they were 0.05 V off. The measured values were interpolated or scaled from other doses, and the other elements and quantities are unchecked at this one. No measured shift was compared for Po. Measured with Y alone, in other stacks: −0.14 V for 0.1 nm of its oxide, and −0.22 V for 0.7 nm (Zheng et al., IEEE Transactions on Electron Devices, 2022).", "limits": "There is no silicon channel, gate metal or fixed charge, and the layer was put at the interface by hand. The potentials have no explicit long-range electrostatics. PET-MAD's energies favour large dipoles more than r²SCAN's do, so it probably exaggerates differences between layers. The slab's free faces can set its gap. The melt's height is fixed by an assumed volume for each oxide, which the added thickness mostly repeats.", "note": "This is one small glass. Its step scatters from glass to glass by 0.6 to 1.2 V, depending on the layer, so only the mean of many is a prediction. A state's shares are as the DFT code divides it among the atoms, and another division would give other shares.", "zero_of_the_shifts": "The blank only adds HfO₂ to HfO₂, which should shift nothing, yet its vacuum step lies 0.21 ± 0.05 V from that of the stack with no layer, for an unknown cause. So the zero of these shifts is unsure by about that much, and those from the blank were mostly more negative than the measured ones.", "threshold_shift_of_all_cells_V": {"mean": -0.517, "standard_error": 0.073, "cells": 127, "mean_from_the_stack_with_no_layer": -0.297}, "r2SCAN": {"vacuum_step_hafnia_less_silica_eV": -0.073, "slab_gap_eV": 3.343, "highest_filled_state_shares": {"O": 0.95, "Si": 0.0, "Hf": 0.05, "Y": 0.0, "Po": 0.0}, "lowest_empty_state_shares": {"O": 0.47, "Si": 0.01, "Hf": 0.1, "Y": 0.0, "Po": 0.41}, "threshold_shift_V": -1.301, "largest_force_left_eV_per_angstrom": 0.584, "dopants": {"Po": {"effective_coordination_number": 3.57, "oxygen_bond_angstrom": 2.07, "share_of_its_oxygens_on_Si": 0.0, "share_of_its_oxygens_on_Hf": 0.83}, "Y": {"effective_coordination_number": 5.25, "oxygen_bond_angstrom": 2.306, "share_of_its_oxygens_on_Si": 0.08, "share_of_its_oxygens_on_Hf": 1.0}}, "Si_O_Si_bridges": 47, "oxygens_on_one_Si": 2, "O_O_bonds": 0}, "structure_from_the_learned_potentials": {"cell_angstrom": [10.5, 10.5, 28.0], "elements": "O O O O Si O Si O O O O O Si O O Si Si Si O Si Si O O O Si O Si O O Si O O O Si O O O O O Si Si O O Si O O O O O Si Si O O O O O O Si Si O Si O O O Si Si O O Si O O Si O Hf Hf O O O O O O O O O O O O Hf O O Hf Hf O O O Hf Hf O O Hf O Hf Hf O Hf Hf Hf Hf O O Hf O Hf O O O O O O O O O O Hf O O O O Hf Hf Hf Hf O O O O Hf O Hf O O Hf O O O Y Po Po O O O O O O Y", "tags": "01001111001000010100011011110001001000001110110010001011111100011010110121211222221112211222122211121112112111222212111121112122211212222221211111111111111", "positions_angstrom": [[7.958, 3.794, 7.644], [6.137, 8.414, 9.992], [5.118, 6.359, 5.344], [9.864, 5.05, 6.093], [2.828, 9.844, 9.504], [0.845, 3.001, 9.857], [3.491, 4.037, 10.973], [6.429, 6.229, 15.711], [9.252, 0.925, 7.795], [0.346, 1.408, 5.662], [7.479, 4.669, 11.774], [6.62, 9.999, 7.658], [1.799, 3.466, 8.606], [5.679, 4.941, 7.432], [5.818, 0.955, 5.484], [1.231, 8.364, 11.526], [1.825, 1.175, 6.34], [5.863, 8.334, 11.591], [1.164, 7.209, 6.55], [4.845, 2.131, 6.035], [5.746, 4.946, 5.8], [4.976, 3.989, 11.62], [6.702, 2.054, 11.865], [1.703, 10.051, 6.345], [1.591, 1.955, 10.866], [6.867, 7.281, 12.268], [8.037, 6.194, 11.974], [8.875, 6.132, 13.351], [5.318, 7.782, 7.673], [0.31, 5.913, 7.124], [3.46, 8.271, 5.999], [2.726, 2.787, 11.672], [8.858, 8.914, 8.824], [5.643, 9.071, 8.606], [2.534, 9.097, 10.904], [2.117, 8.838, 8.424], [7.311, 4.863, 5.335], [4.976, 3.59, 5.283], [1.847, 2.175, 7.628], [2.095, 8.552, 6.825], [9.52, 7.507, 9.443], [0.254, 9.364, 12.371], [7.553, 0.454, 9.977], [9.296, 1.217, 6.165], [1.832, 7.355, 12.621], [3.236, 3.845, 9.355], [4.357, 10.012, 8.924], [9.771, 6.56, 8.15], [8.638, 6.682, 10.538], [6.4, 3.652, 8.116], [5.002, 7.804, 6.073], [8.697, 2.614, 5.589], [0.382, 7.771, 10.288], [8.28, 0.032, 5.616], [10.036, 0.213, 10.204], [0.619, 1.45, 12.073], [3.009, 5.502, 11.422], [8.868, 0.014, 9.084], [7.191, 0.553, 11.557], [8.031, 8.577, 14.656], [6.719, 10.214, 6.02], [3.318, 1.574, 5.762], [5.481, 2.404, 7.545], [7.629, 3.31, 14.371], [10.1, 0.226, 11.823], [8.514, 4.124, 6.147], [2.29, 0.832, 9.9], [6.064, 8.851, 5.396], [6.471, 3.539, 11.252], [4.429, 7.714, 11.975], [1.253, 4.799, 7.857], [3.308, 6.663, 12.52], [6.242, 2.47, 20.893], [4.31, 7.747, 15.507], [7.706, 2.467, 22.286], [7.724, 7.158, 17.995], [4.102, 5.851, 16.818], [0.988, 5.97, 20.896], [0.989, 9.474, 20.893], [0.991, 2.473, 20.903], [8.964, 9.483, 20.695], [3.752, 7.724, 22.652], [2.316, 7.664, 15.833], [10.144, 0.897, 18.968], [4.017, 0.704, 16.77], [6.559, 4.216, 22.715], [3.716, 9.484, 20.696], [1.053, 7.999, 17.427], [9.687, 2.624, 17.034], [3.751, 4.222, 22.663], [5.128, 7.718, 21.186], [7.711, 5.967, 22.285], [6.758, 0.591, 15.876], [1.314, 7.723, 22.705], [8.967, 2.471, 20.704], [5.122, 0.72, 21.185], [0.307, 0.91, 17.031], [0.571, 4.309, 14.57], [4.524, 2.413, 14.54], [10.373, 0.723, 21.188], [4.98, 0.564, 19.027], [6.125, 5.771, 17.939], [3.654, 9.662, 18.379], [6.564, 7.718, 22.711], [3.297, 5.996, 18.711], [9.516, 3.374, 15.177], [7.711, 9.472, 22.282], [8.689, 2.758, 18.746], [10.138, 7.769, 18.96], [9.839, 1.286, 14.923], [2.461, 5.97, 22.282], [6.238, 9.469, 20.896], [2.459, 2.471, 22.29], [8.998, 4.222, 22.659], [1.732, 9.954, 17.532], [1.307, 0.72, 22.714], [1.789, 1.884, 16.094], [8.884, 4.978, 16.327], [5.964, 3.47, 16.781], [7.484, 1.129, 18.416], [8.998, 0.72, 22.66], [7.661, 4.538, 18.615], [4.837, 4.56, 19.029], [8.364, 10.433, 15.054], [6.556, 0.72, 22.711], [9.422, 9.886, 16.724], [3.749, 0.723, 22.659], [1.31, 4.224, 22.717], [10.376, 7.723, 21.183], [5.811, 1.487, 17.357], [8.424, 6.736, 15.22], [10.375, 4.22, 21.191], [5.094, 7.203, 19.031], [8.966, 5.973, 20.699], [9.003, 7.724, 22.652], [3.718, 5.968, 20.699], [2.46, 9.475, 22.28], [3.716, 2.475, 20.704], [5.123, 4.216, 21.19], [4.103, 9.39, 14.487], [6.24, 5.966, 20.9], [9.36, 5.859, 18.237], [1.435, 5.834, 17.72], [4.796, 8.751, 17.094], [10.164, 4.202, 19.119], [1.988, 5.471, 15.583], [5.819, 4.062, 14.846], [3.222, 0.877, 14.908], [8.584, 0.345, 12.472], [3.703, 6.148, 14.007], [6.502, 3.463, 9.672], [6.168, 9.893, 12.059], [10.06, 7.13, 16.347], [2.589, 7.904, 18.784], [8.34, 9.343, 18.593]]}, "structure_after_r2SCAN": {"cell_angstrom": [10.5, 10.5, 28.0], "elements": "O O O O Si O Si O O O O O Si O O Si Si Si O Si Si O O O Si O Si O O Si O O O Si O O O O O Si Si O O Si O O O O O Si Si O O O O O O Si Si O Si O O O Si Si O O Si O O Si O Hf Hf O O O O O O O O O O O O Hf O O Hf Hf O O O Hf Hf O O Hf O Hf Hf O Hf Hf Hf Hf O O Hf O Hf O O O O O O O O O O Hf O O O O Hf Hf Hf Hf O O O O Hf O Hf O O Hf O O O Y Po Po O O O O O O Y", "tags": "01001111001000010100011011110001001000001110110010001011111100011010110121211222221112211222122211121112112111222212111121112122211212222221211111111111111", "positions_angstrom": [[7.958, 3.794, 7.644], [6.252, 8.479, 9.96], [5.118, 6.359, 5.344], [9.864, 5.05, 6.093], [2.82, 9.862, 9.506], [0.844, 3.004, 9.845], [3.479, 4.083, 10.932], [6.745, 6.32, 15.606], [9.252, 0.925, 7.795], [0.346, 1.408, 5.662], [7.401, 4.802, 11.795], [6.62, 9.999, 7.658], [1.799, 3.466, 8.606], [5.679, 4.941, 7.432], [5.818, 0.955, 5.484], [1.212, 8.354, 11.538], [1.825, 1.175, 6.34], [5.889, 8.419, 11.555], [1.164, 7.209, 6.55], [4.845, 2.131, 6.035], [5.746, 4.946, 5.8], [4.962, 4.043, 11.549], [6.717, 2.14, 11.832], [1.703, 10.051, 6.345], [1.616, 1.973, 10.855], [6.888, 7.412, 12.3], [8.045, 6.298, 12.01], [8.963, 6.217, 13.317], [5.318, 7.782, 7.673], [0.31, 5.913, 7.124], [3.46, 8.271, 5.999], [2.736, 2.831, 11.641], [8.858, 8.914, 8.824], [5.643, 9.071, 8.606], [2.461, 9.177, 10.917], [2.117, 8.838, 8.424], [7.311, 4.863, 5.335], [4.976, 3.59, 5.283], [1.847, 2.175, 7.628], [2.095, 8.552, 6.825], [9.516, 7.508, 9.45], [0.193, 9.33, 12.365], [7.59, 0.545, 9.928], [9.296, 1.217, 6.165], [1.907, 7.379, 12.614], [3.241, 3.844, 9.313], [4.357, 10.012, 8.924], [9.771, 6.56, 8.15], [8.6, 6.728, 10.529], [6.4, 3.652, 8.116], [5.002, 7.804, 6.073], [8.697, 2.614, 5.589], [0.393, 7.741, 10.286], [8.28, 0.032, 5.616], [10.072, 0.183, 10.18], [0.651, 1.432, 12.034], [2.988, 5.562, 11.299], [8.887, 0.013, 9.082], [7.199, 0.651, 11.496], [8.224, 8.634, 14.525], [6.719, 10.214, 6.02], [3.318, 1.574, 5.762], [5.481, 2.404, 7.545], [7.992, 3.318, 14.183], [10.125, 0.223, 11.799], [8.514, 4.124, 6.147], [2.335, 0.876, 9.866], [6.064, 8.851, 5.396], [6.472, 3.631, 11.235], [4.434, 7.747, 11.667], [1.253, 4.799, 7.857], [3.4, 6.714, 12.386], [6.744, 2.413, 20.605], [4.866, 7.601, 15.432], [8.209, 2.411, 21.998], [8.358, 7.13, 17.501], [4.366, 5.738, 16.481], [1.491, 5.914, 20.608], [1.492, 9.418, 20.605], [1.494, 2.416, 20.615], [9.467, 9.426, 20.407], [4.255, 7.667, 22.364], [2.84, 7.784, 15.694], [10.457, 0.757, 18.6], [4.369, 0.782, 16.518], [7.061, 4.159, 22.427], [4.218, 9.428, 20.408], [1.56, 8.042, 17.236], [10.532, 2.634, 16.723], [4.254, 4.165, 22.375], [5.631, 7.662, 20.898], [8.214, 5.91, 21.997], [6.86, 0.739, 15.505], [1.816, 7.666, 22.417], [9.47, 2.414, 20.416], [5.625, 0.664, 20.897], [0.712, 0.748, 16.49], [0.969, 4.252, 14.256], [4.828, 2.685, 14.513], [10.875, 0.666, 20.9], [5.456, 0.6, 18.757], [6.707, 5.576, 17.717], [4.091, 9.724, 18.117], [7.067, 7.661, 22.423], [3.787, 5.928, 18.405], [9.895, 3.429, 14.94], [8.214, 9.415, 21.994], [9.368, 2.619, 18.422], [10.607, 7.76, 18.7], [9.996, 1.311, 14.685], [2.964, 5.914, 21.994], [6.741, 9.413, 20.608], [2.962, 2.415, 22.002], [9.501, 4.165, 22.371], [2.108, 9.998, 17.449], [1.81, 0.663, 22.426], [2.098, 0.825, 15.014], [9.388, 5.002, 16.126], [6.477, 3.644, 16.546], [7.924, 1.243, 17.924], [9.501, 0.663, 22.372], [8.271, 4.458, 18.408], [5.313, 4.424, 18.731], [8.495, 10.514, 14.811], [7.058, 0.664, 22.423], [9.73, 9.865, 16.378], [4.252, 0.666, 22.371], [1.813, 4.167, 22.429], [10.879, 7.666, 20.895], [6.143, 1.668, 17.134], [8.787, 6.904, 15.272], [10.878, 4.163, 20.903], [5.629, 7.036, 18.666], [9.468, 5.916, 20.411], [9.506, 7.667, 22.364], [4.221, 5.911, 20.411], [2.963, 9.418, 21.992], [4.219, 2.418, 20.416], [5.626, 4.16, 20.902], [4.712, 9.103, 14.161], [6.742, 5.909, 20.612], [9.968, 5.795, 18.057], [1.793, 5.859, 17.523], [5.273, 8.835, 16.878], [10.754, 4.106, 18.85], [2.158, 5.689, 15.286], [6.207, 4.155, 14.586], [4.047, 0.611, 14.485], [8.588, 0.386, 12.406], [3.947, 6.177, 13.793], [6.544, 3.51, 9.663], [6.134, 10.017, 11.953], [10.723, 7.152, 15.908], [3.146, 7.872, 18.491], [8.833, 9.407, 18.349]]}, "run_times": ["melt and quench of 2 cells with the learned potential PET-MAD, 64 runs (155 atoms): 2,011 to 4,575 s each on 4 vCPUs (AMD EPYC, Intel Xeon).", "r²SCAN relaxation, 128 runs (155 atoms): 317 to 1,698 s each on 16 vCPUs (AMD EPYC, Intel Xeon).", "HSE06 single point, 4 runs (155 atoms): 602 to 861 s each on 16 vCPUs (AMD EPYC)."]}